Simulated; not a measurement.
{"guest": "O", "face": "PtSi(011)", "about": "O in place of Pt, from the face inwards. That bears on whether it gathers at the face of a growing film of PtSi, or is buried in it. The face was cut from the crystal with a = 5.66, b = 3.63, c = 5.97 Å, with Si outermost.", "method": "Plane-wave PAW DFT in VASP 6.6.1, with its usual datasets at 450 eV. rev-vdW-DF2 made the structures, from the proposals of the learned potential PET-MAD. RPBE, BEEF-vdW and r²SCAN+rVV10 are single points on those, with all lengths scaled to each one's own lattice. The face is an ideal one, in a small cell with no other defect, and energies are electronic unless they say otherwise. The slab is Pt32Si32, 11.3 Å thick with its lowest 20 atoms held, in a cell of 0.79 nm² by 24.9 Å. Its k-mesh is 3×3 for structures and 4×4 shifted for energies, which are extrapolated from a Gaussian smearing of 0.2 eV, and have a dipole correction. The slab's runs have no spin, and each state was tested for a magnet from one start in rev-vdW-DF2. As the clean slab relaxed, an atom moved by 0.34 Å from the ideal cut. Against rev-vdW-DF2's, lengths are +0.7% in RPBE, +0.5% in BEEF-vdW, -0.5% in r²SCAN+rVV10. The guest is counted from H2O less H2, in the gas, and the atom that it replaces from solid Pt, which needn't be in equilibrium with this compound.", "search": "One Pt atom was replaced in each of 2 of its planes. At each site, PET-MAD relaxed 32 starts up to 1.5 Å off the site, and DFT the lowest one or two that stayed within 2.4 Å of it and left the other atoms on theirs. Any structure in which whole planes of the film had slid was set aside, even if lower, since these values are for the unfaulted film. The guest may be lower between the atoms, on top of the face, or where a neighbour has filled the site, none of which is sought here, and nor is any barrier.", "known_errors": ["Our check against measurements, mostly quoted ones, had only lone atoms in pure metals, with no halogen and only two on a lattice site. It added the interstitials' zero-point energies. For the deepest H's energy against the enthalpy of solution in the bulk, in 14 cases (H), rev-vdW-DF2 was off by a mean 0.11 eV (24% of their mean size), and by 21% in the changes between them, which met our mark. The first figure is 42% in RPBE, 52% in BEEF-vdW and 23% in r²SCAN+rVV10. For the face's state against the deepest, beside the enthalpy of segregation, in 15 cases (C, S, Si and H), rev-vdW-DF2 was off by a mean 0.29 eV (23% of their mean size), and by 56% in the changes between them, which missed our mark. The first figure is 25% in RPBE, 25% in BEEF-vdW and 30% in r²SCAN+rVV10. Those on a lattice site were off by 0.70 eV (50%) and 0.75 eV (79%), against measurements that we had marked beforehand as weak.", "In random samples, the differences between a case's states and tops moved by a mean 0.01 eV (1% of their mean size) and at most 0.10 eV, in 174 cases, with two more k-points each way in rev-vdW-DF2. Lone atoms' formation energies then moved by a mean 0.01 eV (1% of their mean size) and at most 0.14 eV, in 171 cases. The Bader charges' grid wasn't tested.", "Our DFT code, a second code with its own datasets, differed on the energies between states and tops by a mean 0.02 eV (1% of their mean size) and at most 0.14 eV, in 122 cases, and in r²SCAN+rVV10 by a mean 0.02 eV (1% of their mean size) and at most 0.15 eV, in 122 cases. It didn't repeat the formation energies.", "On lattice sites, a larger slab moved those differences in rev-vdW-DF2 by a mean 0.11 eV (13% of their mean size) and at most 0.53 eV, in 18 cases, and the formation energies by a mean 0.09 eV (5% of their mean size) and at most 0.59 eV, in 20 cases.", "Between the atoms, a larger slab moved those differences in rev-vdW-DF2 by a mean 0.08 eV (4% of their mean size) and at most 0.37 eV, in 9 cases, and the formation energies by a mean 0.05 eV (4% of their mean size) and at most 0.20 eV, in 9 cases.", "With three times the starts, on the same potential, 1 of 119 states and 1 of 15 tops were new or over 0.05 eV lower."], "sites": [{"site_under_the_outermost_atoms_Å": 1.0, "the_guest_lies": "beside or over the vacancy, rather than in it", "formation_energy_eV": {"rev-vdW-DF2": 0.42, "RPBE": 0.76, "BEEF-vdW": 0.44, "r²SCAN+rVV10": 0.42, "range": "0.34 eV, 67% of their mean size", "signs": "agree"}, "energy_over_that_at_4.0_Å_eV": {"rev-vdW-DF2": -0.67, "RPBE": -0.87, "BEEF-vdW": -0.87, "r²SCAN+rVV10": -0.76, "range": "0.20 eV, 25% of their mean size", "signs": "agree"}, "in_rev-vdW-DF2": {"move_off_the_site_Å": 1.7, "height_over_the_clean_face's_outermost_atoms_Å": 0.59, "nearest_neighbours_Å": {"Si": [1.71, 1.71]}, "bader_charge_e": -1.56, "largest_move_of_a_film_atom_Å": 0.91, "it_and_its_neighbours_Å": "O 0.00 0.00 0.59; Si 0.60 -1.25 -0.41; Si -1.50 0.30 -0.19"}}, {"site_under_the_outermost_atoms_Å": 4.0, "the_guest_lies": "beside or over the vacancy, rather than in it", "formation_energy_eV": {"rev-vdW-DF2": 1.09, "RPBE": 1.63, "BEEF-vdW": 1.32, "r²SCAN+rVV10": 1.18, "range": "0.54 eV, 41% of their mean size", "signs": "agree"}, "in_rev-vdW-DF2": {"move_off_the_site_Å": 1.14, "height_over_the_clean_face's_outermost_atoms_Å": -4.54, "nearest_neighbours_Å": {"Si": [1.76, 1.8, 1.82]}, "bader_charge_e": -1.67, "largest_move_of_a_film_atom_Å": 0.31, "it_and_its_neighbours_Å": "O 0.00 0.00 -4.54; Si -0.04 -1.66 -5.11; Si 0.05 1.18 -5.90; Si 1.27 0.25 -3.26"}}], "run_times": ["rev-vdW-DF2 single points on a crystal at several volumes in VASP, 2 runs (1 to 8 atoms): 353 to 790 s each on 16 vCPUs (AMD EPYC, Intel Xeon).", "RPBE single points on a crystal at several volumes in VASP, 2 runs (1 to 8 atoms): 21 to 208 s each on 16 vCPUs (AMD EPYC).", "BEEF-vdW single points on a crystal at several volumes in VASP, 2 runs (1 to 8 atoms): 467 to 862 s each on 16 vCPUs (AMD EPYC).", "r²SCAN+rVV10 single points on a crystal at several volumes in VASP, 2 runs (1 to 8 atoms): 132 to 845 s each on 16 vCPUs (AMD EPYC).", "a search with the learned potential PET-MAD, 3 runs (64 atoms): 73 to 87 s each on 16 vCPUs (AMD EPYC).", "rev-vdW-DF2 relaxation of a slab in VASP, with the learned potential PET-MAD choosing the steps, 4 runs (64 atoms): 523 to 879 s each on 16 vCPUs (AMD EPYC).", "rev-vdW-DF2 single point on a slab in VASP, with Bader's charges by critic2, 3 runs (64 atoms): 338 to 716 s each on 16 vCPUs (AMD EPYC).", "RPBE, BEEF-vdW and r²SCAN+rVV10 single points on a slab in VASP, 3 runs (64 atoms): 1,931 to 2,632 s each on 16 vCPUs (AMD EPYC, Intel Xeon).", "rev-vdW-DF2 test for spin in VASP, 3 runs (64 atoms): 1,245 to 10,488 s each on 16 vCPUs (AMD EPYC, Intel Xeon).", "rev-vdW-DF2 relaxation of a molecule, and its single points in four functionals, in VASP, 2 runs (2 to 3 atoms): 132 to 209 s each on 16 vCPUs (AMD EPYC)."]}